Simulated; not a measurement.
{"formula": "Fe3Rh2Pt", "space_group": "P4/mmm", "property": "altermagnetism and spin splitting", "method": {"name": "r²SCAN", "program": "dft", "known_error": "Its classing of a given order agreed with a second analysis for all 137 antiferromagnets in our tests, so it is as sure as the calculated order and structure."}, "notes": ["The values leave out spin–orbit coupling.", "The remaining notes are on the crystal's structure and ground state.", "r²SCAN puts the magnetic metals Cr, Fe and Co too low in energy beside many of their compounds, so one that has been made can seem unstable, most of all where that element is among its competing phases.", "r²SCAN can give a metal moments that are too large, or that the real one lacks, and can choose the wrong order."], "caution": "The crystal's structure or ground state is in some doubt; see the notes after the results.", "values": {"is_altermagnet": false, "largest_spin_moment_within_a_sphere_μB": 3.35}, "structure": {"cell": {"a": 2.816, "c": 10.162}, "sites": [["Fe", "1a", 0, 0, 0], ["Fe", "2g", 0, 0, 0.3248], ["Rh", "2h", 0.5, 0.5, 0.1641], ["Pt", "1d", 0.5, 0.5, 0.5]], "relaxed_in": "r²SCAN", "starting_structure": "a calculated one from the Alexandria database"}, "ground_state": {"method": "r²SCAN", "program": "dft", "energy_above_hull_meV_per_atom": 39, "magnetic_order": "antiferromagnetic"}, "notes_on_the_results": {"notes": ["In the calculated order, spins are opposed in all of the Fe1–Fe1 pairs at 2.82 Å and in all of the Fe2–Fe2 pairs at 2.82 Å. An element's sites are numbered as they come in the structure. The real crystal's pattern can be another.", "It isn't an altermagnet, since a translation takes one spin's atoms to the other's, which makes the two spins' bands the same at every k-point. None of the orders that were searched is one.", "The remaining notes are on the crystal's structure and ground state.", "Against the structure on which the magnetic orders were first compared, the lowest one's relaxation strains the crystal by up to 1.7% and shifts atoms by up to 0.05 Å."]}}